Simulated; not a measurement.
{"formula": "RbTlRhCl6", "space_group": "P312", "property": "orbital make-up of the electronic states", "method": {"name": "r²SCAN+rVV10, with Löwdin's projections of the states", "program": "our DFT code", "known_error": "In our tests on 61 crystals, our DFT code and VASP agreed within 0.05 eV on a centre and 1 point on a share nine times in ten, but another choice of orbitals often changes a share by 10 to 60% of itself, and typically moves a centre by 0.1 eV, or by 0.3 for an early metal's d and 0.7 for a metal's p."}, "notes": ["Our DFT code projects the states on free atoms' orbitals, made orthogonal by Löwdin's method, and our own script averages over energy, so counts and shares are approximate.", "A shell's centre is the mean energy of the middle 80% of its filled states, over all its element's atoms, and its marks are the means around their 10% and 90% points. Its count includes its share of the bonds, so a formally empty shell has one too.", "Energies are from the valence-band top, and states are counted down to −12 eV, or −17 for Rb 4p, Tl 6s, Tl 6p and Cl 3p. A shell may have gaps between its marks, so its centre is a mean and needn't be a level. Weight in a distant band can pull a mark far out, and the centre too.", "The shares of the highest filled and the lowest empty state are means over any states that are degenerate with them. Those within 0.3 eV can differ, since a flatter band nearby can outweigh that state.", "The rest of the states lies in shells that aren't named, such as most elements' outer s, or in no orbital, as between the atoms. Most metals' empty p shells aren't projected on, so their neighbours' counts and shares take in part of that weight.", "These states are calculated without spin–orbit coupling, which would split Rb 4p and Tl 6p.", "The remaining notes are on the crystal's structure and ground state.", "r²SCAN+rVV10 can choose the wrong magnetic order, or give one to a crystal that really has none."], "caution": "The crystal's structure or ground state is in some doubt; see the notes after the results.", "structure": {"cell": {"a": 6.903, "c": 6.695}, "sites": [["Rb", "1a", 0, 0, 0], ["Tl", "1d", "1/3", "2/3", 0.5], ["Rh", "1f", "2/3", "1/3", 0.5], ["Cl", "6l", 0.3938, 0.0575, 0.705]], "relaxed_in": "r²SCAN+rVV10", "starting_structure": "a calculated one from the Alexandria database"}, "values": {"filled_shells": {"Rb 4p": {"electrons_per_atom": 6.0, "centre_eV": -10.17, "lower_mark_eV": -10.2, "upper_mark_eV": -10.1}, "Tl 6s": {"electrons_per_atom": 1.6, "centre_eV": -4.36, "lower_mark_eV": -6.8, "upper_mark_eV": 0.0}, "Tl 6p": {"electrons_per_atom": 1.0, "centre_eV": null, "lower_mark_eV": null, "upper_mark_eV": -2.1}, "Rh 4d": {"electrons_per_atom": 7.5, "centre_eV": -3.03, "lower_mark_eV": -5.1, "upper_mark_eV": -1.0}, "Cl 3p": {"electrons_per_atom": 5.4, "centre_eV": -3.12, "lower_mark_eV": -5.1, "upper_mark_eV": -1.6}}, "shares_within_0.3_eV_of_the_valence_band_top_percent": {"Cl 3p": 52, "Tl 6s": 31, "Rh 4d": 15, "the rest": 3}, "shares_within_0.3_eV_of_the_conduction_band_bottom_percent": {"Cl 3p": 51, "Tl 6s": 34, "Rh 4d": 12, "the rest": 3}, "shares_of_the_highest_filled_state_percent": {"Cl 3p": 53, "Tl 6s": 32, "Rh 4d": 14, "the rest": 2}, "shares_of_the_lowest_empty_state_percent": {"Cl 3p": 49, "Tl 6s": 32, "Rh 4d": 13, "the rest": 5}}, "ground_state": {"method": "r²SCAN+rVV10", "program": "our DFT code", "energy_above_hull_meV_per_atom": 107, "magnetic_order": "antiferromagnetic"}, "notes_on_the_results": {"notes": ["Part of Tl 6p lies far down, among the s bands, which pull its lower mark down to −15.6 eV, and can pull its centre too, which comes out at −6.82 eV, so neither is given as a value.", "The highest energy at which Rb 4p holds most of the states is −10.10 eV, and the next band begins 3.85 eV above that.", "The remaining notes are on the crystal's structure and ground state.", "In r²SCAN+rVV10, a gap as narrow as this crystal's is often half the real one, or less."]}, "run_times": {"this_property": ["Our DFT code, r²SCAN+rVV10 single point with density of states (18 atoms, 75 k-points, 500-point k-mesh for the density of states, spin-polarised): 37 s on 16 vCPUs (AMD EPYC)."]}}